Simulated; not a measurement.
{"formula": "NbCoSi", "space_group": "P4/nmm", "property": "electric field gradients and quadrupole couplings", "method": {"name": "r²SCAN", "program": "dft", "known_error": "In our tests on 74 crystals, 83 quadrupole couplings of various elements lay typically 10% from the measured ones, and within 25% four times in five, though small ones can be far off."}, "notes": ["The gradients are for atoms at rest. Vzz is the tensor's principal value of largest size. A coupling is the size of eQVzz/h, for the isotope's tabulated quadrupole moment Q (Stone, IAEA, INDC(NDS)-0833, 2021).", "The remaining notes are on the crystal's structure and ground state.", "r²SCAN puts the magnetic metals Cr, Fe and Co too low in energy beside many of their compounds, so one that has been made can seem unstable, most of all where that element is among its competing phases."], "caution": "Some of these results are doubtful; see the notes after them.", "structure": {"origin_choice": 2, "cell": {"a": 3.596, "c": 6.198}, "sites": [["Nb", "2c", 0.25, 0.25, 0.3411], ["Co", "2a", 0.75, 0.25, 0], ["Si", "2c", 0.25, 0.25, 0.7728]], "relaxed_in": "r²SCAN", "starting_structure": "a calculated one from the Alexandria database"}, "values": {"sites": {"Nb": {"Vzz_1e21_V_per_m2": -3.57, "asymmetry": 0.0, "Vzz_axis": "along c (towards a neighbouring Si)", "isotope": "93Nb", "quadrupole_coupling_size_MHz": 27.6, "highest_NQR_line_MHz": 4.6}, "Co": {"Vzz_1e21_V_per_m2": 1.38, "asymmetry": 0.0, "isotope": "59Co", "quadrupole_coupling_size_MHz": 14.0, "highest_NQR_line_MHz": 3.0}, "Si": {"Vzz_1e21_V_per_m2": -0.15, "asymmetry": 0.0}}}, "ground_state": {"method": "r²SCAN", "program": "dft", "energy_above_hull_meV_per_atom": 45, "magnetic_order": "none"}, "notes_on_the_results": {"notes": ["By Löwdin's projections, Nb's d orbitals hold 4.37 electrons, and dxy + dx²−y² − (dxz + dyz)/2 − dz² is +0.11, with z along the axis of Vzz. These counts move charge from anions to cations, so they compare only between sites with like neighbours, and to about 0.03 electron. A positive imbalance makes Vzz more positive, but uneven p orbitals, which aren't counted, often outweigh it.", "At Co and Si, a coarser mesh of k-points may change the gradient by up to a quarter, or by 0.04 × 10²¹ V/m² where it is small.", "The remaining notes are on the crystal's structure and ground state.", "The crystal lies 45 meV per atom above another structure of this formula, one from the Materials Project in space group Pnma."]}, "run_times": {"this_property": ["r²SCAN single point with electric field gradients (6 atoms, 4,608 k-points): 12 s on 16 vCPUs (Intel Xeon).", "r²SCAN single point with electric field gradients (6 atoms, 2,268 k-points): 30 s on 4 vCPUs (Intel Xeon).", "r²SCAN single point (6 atoms, 1,152 k-points): 31 s on 4 vCPUs (Intel Xeon).", "Together these used 7.3 vCPU-minutes."]}}